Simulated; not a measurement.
{"kind": "a ferroelectric domain wall in a random alloy", "material": "Ga₀.₆₆₇In₀.₃₃₃N", "phase": "wurtzite (P6₃mc), whose non-polar parent has flat hexagonal layers. That phase is assumed, and needn't be the stable one, nor switch in practice", "condition": "on its own relaxed lattice", "wall": "180° wall on (10-10), the zigzag inversion boundary IDB*", "method": "Plane-wave PAW DFT at 0 K, with no applied field and no zero-point energy, in the DFT code, whose builds are named with the runs below. The main method is r²SCAN+rVV10, on whose forces the structures were relaxed. The periodic cell has 216 sites and two walls, and is 26 Å long. It holds one random arrangement (number 1), with the guests spread evenly over the planes, and its lattice is the single domain's, relaxed in the host's shape. The wall's energy is the mean of four walls, from two cells in which the domains have changed places, so that the alloy's local preference for either domain cancels. One wall was then put at four places, 2.9 Å apart, which climbing elastic bands join, with the wall held flat, so that all the rows of atoms in one plane reverse together. A wall that moves row by row meets lower barriers. The learned potential PET-MAD proposed starts and steps. It relaxed 6 shaken copies of each single domain, 11 of each place of the wall and several starting paths for each band, and DFT tried the lowest. A copy of a single domain in which a row had reversed wasn't counted, though in a rich alloy one can be lower. The values in r²SCAN, PBEsol, LDA and HSE06 are single points on the main method's structures, stretched as each one's lattice of the pure host is, which tend to agree better than separate relaxations would. In a rich alloy the pure host's stretch leaves the other methods under stress. The DFT code's energies are on a shifted 2×2×1 k-mesh, at a cutoff of 540 eV (510 in HSE06). Its search for lower electronic states was on for each of those points, which were closed shells, without spin.", "numerical_checks": "One arrangement in a small cell is only a sample. Along one series of AlScN the wall's energy strayed from a smooth trend by up to about 20%. Barriers hold only for the cell that is named, since in AlN eight lone defects' effects on one changed by 100% of their mean size, on average, in a cell of twice the area.", "series": ["The 180° wall on (10-10), the zigzag inversion boundary IDB*, in GaN alloyed with In, in arrangement 1, changing the share of its Ga that is replaced", "The 180° wall on (10-10), the zigzag inversion boundary IDB*, in GaN with about 33% of its Ga replaced, in arrangement 1, changing the guests"], "lab_check": "No measured barrier or binding energy was found, nor any directly measured wall energy, so those are unchecked. The main method met five of six marks on walls' structure and gap, which were set beforehand. At GaN's (10-10) wall one domain's Ga layers lie 7.5 pm along c from the other's N layers, against a measured 8 ± 1 (7% less), and the wall expands by 4.7 pm, against 0 ± 4, which is the miss (1.7% of the planes' spacing; Labat et al., doi:10.1021/acsnano.5b03857). That plane is lower than (11-20), as is seen. The gap there is unchanged within 0.4%, where luminescence suggests a fall of 0.55% (arXiv:1607.04036). That met its mark only barely, so small changes of a gap shouldn't be trusted. In GaN with 31% Sc, the steps between facing columns are 2% larger for the metals, and 15% smaller for N, than those imaged in a film that its authors modelled at that share (arXiv:2312.08645).", "wall_energy_mJ_per_m2": {"r²SCAN+rVV10": 288, "r²SCAN": 270, "PBEsol": 266, "LDA": 292, "HSE06": 258}, "mean_barrier_of_the_three_steps_in_both_directions_mJ_per_m2": {"r²SCAN+rVV10": 543, "r²SCAN": 538, "PBEsol": 518, "LDA": 552, "HSE06": 541}, "agreement": "The methods agree on the sign of the wall's energy, and span 12% of the largest value. The methods agree on the sign of the mean barrier to one step of the wall, and span 6% of the largest value.", "frame": "The wall lies in the xy plane, with the domain A above it and B below, and a step moves it upwards, so that B grows. From the non-polar parent, A's cations are shifted against its anions towards +x, and B's towards −x, and at a 90° wall both towards +z as well. A row is a line of atoms along x.", "steps": [{"band": 1, "cations_in_the_rows_that_reverse": {"Ga": 8, "In": 4}, "barrier_upwards_and_downwards_eV": {"r²SCAN+rVV10": [3.431, 3.734], "r²SCAN": [3.421, 3.714], "PBEsol": [3.281, 3.558], "LDA": [3.436, 3.726], "HSE06": [3.466, 3.738]}}, {"band": 2, "cations_in_the_rows_that_reverse": {"Ga": 8, "In": 4}, "barrier_upwards_and_downwards_eV": {"r²SCAN+rVV10": [3.599, 3.652], "r²SCAN": [3.58, 3.633], "PBEsol": [3.45, 3.509], "LDA": [3.61, 3.674], "HSE06": [3.606, 3.652]}}, {"band": 3, "cations_in_the_rows_that_reverse": {"Ga": 8, "In": 4}, "barrier_upwards_and_downwards_eV": {"r²SCAN+rVV10": [3.541, 3.551], "r²SCAN": [3.511, 3.517], "PBEsol": [3.385, 3.403], "LDA": [3.546, 3.566], "HSE06": [3.518, 3.524]}}], "in_r²SCAN+rVV10": {"lattice_Å": {"a": 3.296, "c": 5.346}, "shift_between_the_domains_as_a_share_of_the_pure_host's": 1.024, "wall's_area_in_the_cell_Å2": 105.7, "pure_host's_wall_energy_mJ_per_m2": 343, "bonds_and_charges": {"about": "An ion's neighbours are the counter-ions within 1.27 times the mean of its three shortest bonds.", "in_a_single_domain": {"Ga": {"ions_by_number_of_neighbours": {"4": 72}, "shortest_mean_longest_bond_Å": [1.908, 1.962, 2.023], "least_and_most_Bader_charge": [1.64, 1.67]}, "N": {"least_and_most_Bader_charge": [-1.65, -1.59]}, "In": {"ions_by_number_of_neighbours": {"4": 36}, "shortest_mean_longest_bond_Å": [2.084, 2.129, 2.173], "least_and_most_Bader_charge": [1.55, 1.59]}}, "within_2.9_Å_of_the_walls": {"Ga": {"ions_by_number_of_neighbours": {"4": 32}, "shortest_mean_longest_bond_Å": [1.899, 1.957, 2.037], "least_and_most_Bader_charge": [1.64, 1.68]}, "N": {"least_and_most_Bader_charge": [-1.67, -1.6]}, "In": {"ions_by_number_of_neighbours": {"4": 16}, "shortest_mean_longest_bond_Å": [2.073, 2.125, 2.231], "least_and_most_Bader_charge": [1.56, 1.6]}}}}, "gap_on_the_k-mesh,_which_misses_Γ,_in_a_single_domain_and_with_the_walls_eV": {"r²SCAN+rVV10": [2.25, 2.27], "HSE06": [2.98, 3.01]}, "structure_in_r²SCAN+rVV10": {"about": "The atoms within 2.9 Å of the plane where the domains were joined, in Å.", "cell": [[10.693, 0.0, 0.0], [0.0, 9.889, 0.0], [-0.084, 1.617, 25.769]], "atoms": ["Ga -0.393 6.529 -1.884", "N 3.082 6.697 -1.904", "Ga -0.338 -0.042 -1.929", "N 2.857 -0.182 -2.015", "Ga -0.408 3.376 -1.917", "N 3.160 3.342 -2.089", "Ga 5.025 6.551 -1.880", "N 8.355 6.435 -1.980", "In 4.979 -0.011 -1.864", "N 8.422 0.109 -1.843", "Ga 5.088 3.331 -1.945", "N 8.320 3.323 -1.955", "Ga 2.260 8.187 -1.019", "N 0.223 8.196 -0.982", "In 2.317 1.658 -1.168", "N 0.153 1.676 -1.182", "In 2.381 4.950 -0.987", "N 0.178 4.937 -0.908", "In 7.777 8.206 -0.965", "N 5.606 8.105 -0.905", "Ga 7.766 1.714 -1.007", "N 5.762 1.768 -0.989", "Ga 7.649 4.888 -1.045", "N 5.645 4.939 -1.020", "Ga 0.348 8.201 1.026", "N 2.327 8.135 0.929", "In 0.149 1.645 0.969", "N 2.298 1.649 0.916", "Ga 0.344 4.982 1.068", "N 2.303 5.036 1.112", "Ga 5.689 8.231 1.044", "N 7.639 8.351 1.150", "Ga 5.820 1.674 0.953", "N 7.849 1.674 0.982", "Ga 5.697 4.935 0.941", "N 7.674 4.811 0.902", "In 3.041 9.874 1.904", "N -0.378 9.738 2.013", "In 3.022 3.276 1.976", "N -0.353 3.436 2.016", "Ga 3.031 6.606 1.891", "N -0.217 6.605 1.949", "Ga 8.350 9.933 1.947", "N 5.182 9.947 1.867", "Ga 8.390 3.315 1.902", "N 5.144 3.278 1.769", "In 8.368 6.532 1.900", "N 5.032 6.568 1.873"]}, "run_times": ["r²SCAN+rVV10 relaxation of the unit cell, with starts or steps proposed by the learned potential PET-MAD, and its Berry phases (4 atoms): 25 s on 8 vCPUs (AMD EPYC).", "r²SCAN+rVV10 relaxations and elastic bands of a clean wall in the DFT code, with starts or steps proposed by the learned potential PET-MAD (36 atoms): 317 s on 8 vCPUs (AMD EPYC).", "r²SCAN+rVV10 single points, with a search for lower electronic states (36 atoms): 57 s on 8 vCPUs (AMD EPYC).", "r²SCAN+rVV10 relaxations of the alloy's two single domains, in the DFT code, with starts or steps proposed by the learned potential PET-MAD (216 atoms): 452 s on 16 vCPUs (AMD EPYC).", "r²SCAN+rVV10 relaxations of the alloy with the wall at one place, in the DFT code, with starts or steps proposed by the learned potential PET-MAD, 5 runs (216 atoms): 218 to 537 s each on 16 vCPUs (AMD EPYC, Intel Xeon).", "r²SCAN+rVV10 elastic bands of one step of the wall, in the DFT code, with starts or steps proposed by the learned potential PET-MAD, 3 runs (216 atoms): 4,509 to 8,005 s each on 16 vCPUs (Intel Xeon).", "r²SCAN+rVV10 single points, with a search for lower electronic states (216 atoms): 730 s on 16 vCPUs (AMD EPYC).", "r²SCAN relaxation of the unit cell, with starts or steps proposed by the learned potential PET-MAD, and its Berry phases (4 atoms): 25 s on 8 vCPUs (AMD EPYC).", "r²SCAN single points, with a search for lower electronic states (216 atoms): 633 s on 16 vCPUs (Intel Xeon).", "PBEsol relaxation of the unit cell, with starts or steps proposed by the learned potential PET-MAD, and its Berry phases (4 atoms): 22 s on 8 vCPUs (AMD EPYC).", "PBEsol single points, with a search for lower electronic states (216 atoms): 395 s on 16 vCPUs (AMD EPYC).", "LDA relaxation of the unit cell, with starts or steps proposed by the learned potential PET-MAD, and its Berry phases (4 atoms): 28 s on 8 vCPUs (AMD EPYC).", "LDA single points, with a search for lower electronic states (216 atoms): 2,097 s on 16 vCPUs (Intel Xeon).", "HSE06 relaxation of the unit cell, with starts or steps proposed by the learned potential PET-MAD (4 atoms): 28 s on 8 vCPUs (AMD EPYC).", "HSE06 single points, with a search for lower electronic states (216 atoms): 7,360 s on 32 vCPUs (Intel Xeon)."]}